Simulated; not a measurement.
{"material": "amorphous Si₆₆Al₂₇P₇ oxide", "family": "silicate glasses and oxynitrides", "design": {"base": "Si", "second": "P", "second_percent": 7, "third": "Al", "third_percent": 27, "fourth": null, "fourth_percent": 0, "nitrogen": 0}, "nominal_atomic_percent": {"Al": 9.31, "O": 65.52, "P": 2.41, "Si": 22.76}, "method": "One cell of this glass, which learned potentials quenched from the melt and DFT then relaxed. One cell's values scatter about the glass's. Springs kept the hot anions from pairing. So fast a quench leaves more disorder than a real glass has, and the composition may really crystallise or unmix. VASP then calculated the cells in r²SCAN+rVV10 at one k-point, without spin. A cell counts as relaxed if no force is over 0.15 eV/Å. A learned potential proposes how the ions follow a strain or a field, and directions in which it slides are pinned. That can leave one cell's modulus a fifth too high. The moduli are Voigt's averages, an upper bound. Neighbours are counted within 1.32 times the cation's usual distance to its three nearest anions, and their means are over the cations. The mean bond length averages each kind of bond's median. The formation energy is from the elements' crystals and molecules, whose runs had their own cutoff and k-meshes, with no correction. The electrons' responses are plain r²SCAN's. The spectrum is of independent electrons on a finer mesh, with the empty bands raised by HSE06's shift. Tauc's line is fitted where α is 30,000 to 200,000 per cm, and no gap is given where it ends well below the cells' lowest transitions. The index is at 633 nm, from ε∞ in a finite field, with that spectrum's dispersion.", "check_against_measurements": {"summary": "Against measurements on dense films and bulk glasses of oxides and oxynitrides, this method's mean error, and its root-mean-square error in a change, were: density 1% low and 5% (45 cases); Young's modulus 18% low and 21% (29 cases); index 1% high and 3% (34 cases); dielectric constant κ 3% low and 37% (76 cases); Tauc gap 13% low and 23% (31 cases, and 1 with no value). Over amorphous materials of all sorts, they were 1% high and 2% for 50 bond lengths, and 1% high and 13% for 53 coordination numbers. No formation energy or thermal conductivity was compared.", "properties": {"density": {"bar": "met", "least_change_taken_as_resolved": "12%"}, "Young's modulus": {"bar": "missed, with an error in a change of 21% (23% among films), against a bar of 11% and 64% for predicting no change", "least_change_taken_as_resolved": "26%"}, "refractive index": {"bar": "missed, with an error in a change of 4.1% among films, against a bar of 3.5% and 19% for predicting no change", "least_change_taken_as_resolved": "7%"}, "dielectric constant κ": {"bar": "missed, with an error in a change of 37% (45% among films), against a bar of 15% and 90% for predicting no change", "least_change_taken_as_resolved": "57%"}, "Tauc gap": {"bar": "missed, with an error in a change of 23%, against a bar of 9% and 39% for predicting no change", "least_change_taken_as_resolved": "26%"}, "mean bond length": {"bar": "missed, with an error in a change of 2.7% among films, against a bar of 2% and 22% for predicting no change", "least_change_taken_as_resolved": "4%"}, "mean coordination number": {"bar": "missed, with an error in a change of 13% (15% among films), against a bar of 10% and 69% for predicting no change", "least_change_taken_as_resolved": "17%"}}}, "atoms_in_the_cell": {"Al": 10, "O": 66, "P": 2, "Si": 23}, "density_g_per_cm3": 2.465, "youngs_modulus_gpa": 77.245, "mean_coordination": 4.029, "mean_bond_length_angstrom": 1.649, "formation_energy_ev_per_atom": -2.978, "static_dielectric_constant": 4.627, "refractive_index": 1.52, "tauc_gap_ev": 6.888, "bulk_modulus_gpa": 43.709, "shear_modulus_gpa": 32.04, "electronic_dielectric_constant": 2.285, "hse06_gap_between_levels_at_gamma_ev": 5.987, "failures": [], "structure_from_the_learned_potential": {"cubic_cell_side_angstrom": 11.123, "positions_angstrom": {"Al": [[6.254, 2.389, 2.222], [5.04, 0.381, 5.533], [5.391, 2.529, 10.399], [9.544, 5.311, 7.941], [0.125, 6.519, 3.294], [1.624, 0.501, 5.337], [9.007, 2.015, 7.157], [7.656, 5.004, 1.524], [7.171, 0.473, 0.029], [5.534, 8.791, 6.864]], "O": [[4.294, 3.315, 0.47], [2.154, 1.321, 2.424], [6.586, 2.037, 0.555], [8.61, 3.716, 7.773], [7.683, 0.922, 7.54], [4.774, 8.25, 0.981], [2.055, 1.081, 8.099], [6.252, 1.5, 5.187], [1.565, 5.498, 10.923], [3.65, 10.111, 10.752], [10.675, 6.964, 0.333], [7.376, 8.84, 3.455], [3.434, 0.413, 4.651], [6.141, 4.211, 1.979], [1.153, 3.165, 9.449], [1.485, 2.206, 5.692], [6.267, 0.765, 9.66], [10.586, 1.772, 7.833], [4.82, 0.683, 7.351], [8.906, 3.85, 1.907], [3.184, 6.429, 4.86], [8.878, 0.374, 11.028], [3.231, 3.822, 4.611], [7.83, 5.822, 8.522], [7.769, 6.066, 5.19], [1.925, 7.597, 6.913], [10.565, 9.544, 10.684], [6.261, 4.596, 6.83], [3.738, 5.172, 2.48], [0.289, 0.784, 10.105], [10.906, 3.747, 0.461], [7.583, 6.483, 2.357], [1.786, 4.877, 6.499], [7.919, 5.459, 11.021], [3.825, 9.208, 6.78], [11.039, 0.122, 1.468], [9.821, 6.449, 6.658], [1.306, 7.042, 2.156], [4.761, 1.778, 2.828], [6.355, 7.435, 10.045], [8.832, 7.779, 9.919], [10.959, 4.884, 2.758], [8.376, 8.588, 5.813], [3.561, 2.962, 7.066], [6.306, 3.62, 9.317], [3.911, 10.455, 2.251], [3.914, 7.714, 9.643], [10.874, 2.438, 2.597], [1.813, 8.189, 11.004], [0.498, 0.239, 4.052], [8.847, 2.277, 5.457], [4.854, 5.795, 0.212], [8.281, 11.006, 4.678], [10.643, 5.153, 9.227], [2.133, 9.362, 8.63], [6.312, 9.754, 8.063], [6.155, 10.439, 0.814], [8.998, 8.551, 1.43], [5.759, 7.153, 6.486], [7.647, 1.88, 3.072], [5.982, 9.883, 5.435], [9.583, 7.334, 3.82], [4.018, 1.954, 9.529], [5.446, 5.319, 4.485], [1.561, 10.081, 6.301], [0.617, 6.649, 4.901]], "P": [[2.355, 9.078, 7.117], [10.406, 3.738, 1.93]], "Si": [[3.574, 0.758, 2.953], [0.569, 0.986, 2.646], [0.524, 4.423, 10.243], [6.393, 0.229, 8.171], [10.421, 11.111, 11.096], [2.865, 8.891, 10.032], [0.701, 1.701, 8.842], [7.719, 6.623, 9.979], [1.156, 6.891, 0.571], [3.578, 1.698, 8.076], [4.674, 9.883, 0.931], [2.452, 3.443, 5.979], [4.964, 7.286, 10.818], [1.867, 6.355, 5.803], [6.273, 5.823, 5.763], [8.331, 7.809, 2.688], [7.769, 1.46, 4.604], [8.967, 7.101, 5.47], [7.537, 9.63, 4.852], [9.765, 8.25, 0.022], [7.093, 4.303, 8.164], [4.656, 4.607, 1.273], [3.9, 5.19, 4.08]]}}, "structure_relaxed_by_dft": {"cubic_cell_side_angstrom": 11.106, "positions_angstrom": {"Al": [[6.249, 2.387, 2.218], [5.038, 0.391, 5.523], [5.386, 2.512, 10.377], [9.532, 5.292, 7.932], [0.123, 6.521, 3.282], [1.616, 0.505, 5.342], [9.001, 2.015, 7.141], [7.638, 4.994, 1.518], [7.167, 0.48, 0.039], [5.517, 8.775, 6.857]], "O": [[4.28, 3.301, 0.459], [2.147, 1.33, 2.433], [6.585, 2.046, 0.552], [8.602, 3.703, 7.753], [7.676, 0.924, 7.531], [4.766, 8.237, 0.978], [2.06, 1.065, 8.075], [6.247, 1.512, 5.17], [1.566, 5.479, 10.924], [3.635, 10.103, 10.739], [10.657, 6.948, 0.378], [7.35, 8.833, 3.452], [3.429, 0.422, 4.655], [6.124, 4.201, 1.973], [1.162, 3.154, 9.428], [1.481, 2.208, 5.695], [6.255, 0.767, 9.654], [10.574, 1.754, 7.817], [4.825, 0.689, 7.339], [8.903, 3.871, 1.92], [3.155, 6.429, 4.834], [8.872, 0.38, 11.01], [3.228, 3.821, 4.609], [7.812, 5.804, 8.496], [7.762, 6.048, 5.171], [1.91, 7.598, 6.897], [10.559, 9.522, 10.669], [6.25, 4.574, 6.801], [3.716, 5.159, 2.461], [0.308, 0.773, 10.091], [10.889, 3.719, 0.463], [7.54, 6.482, 2.33], [1.784, 4.877, 6.501], [7.905, 5.437, 10.994], [3.815, 9.195, 6.782], [11.03, 0.124, 1.47], [9.806, 6.431, 6.656], [1.332, 7.044, 2.173], [4.761, 1.765, 2.815], [6.36, 7.434, 10.036], [8.845, 7.745, 9.889], [10.978, 4.887, 2.729], [8.369, 8.57, 5.802], [3.561, 2.965, 7.068], [6.285, 3.601, 9.289], [3.89, 10.429, 2.26], [3.913, 7.712, 9.617], [10.853, 2.443, 2.598], [1.806, 8.169, 10.981], [0.485, 0.249, 4.061], [8.846, 2.285, 5.442], [4.842, 5.782, 0.196], [8.274, 10.991, 4.678], [10.621, 5.14, 9.227], [2.117, 9.348, 8.615], [6.3, 9.733, 8.059], [6.139, 10.438, 0.83], [8.952, 8.55, 1.409], [5.756, 7.14, 6.479], [7.648, 1.869, 3.052], [5.973, 9.877, 5.439], [9.554, 7.313, 3.794], [4.004, 1.925, 9.529], [5.43, 5.329, 4.461], [1.561, 10.068, 6.289], [0.585, 6.635, 4.899]], "P": [[2.347, 9.069, 7.107], [10.399, 3.742, 1.93]], "Si": [[3.564, 0.756, 2.958], [0.561, 0.993, 2.652], [0.528, 4.406, 10.235], [6.388, 0.225, 8.165], [10.417, 11.09, 11.08], [2.854, 8.881, 10.015], [0.71, 1.688, 8.826], [7.714, 6.604, 9.952], [1.164, 6.877, 0.59], [3.58, 1.693, 8.067], [4.658, 9.871, 0.938], [2.449, 3.447, 5.98], [4.961, 7.276, 10.794], [1.848, 6.351, 5.792], [6.264, 5.812, 5.744], [8.299, 7.801, 2.676], [7.768, 1.463, 4.591], [8.964, 7.08, 5.457], [7.524, 9.615, 4.852], [9.752, 8.231, 0.024], [7.08, 4.282, 8.137], [4.641, 4.595, 1.26], [3.883, 5.192, 4.063]]}}, "run_times": ["melt and quench on the learned potential PET-MAD-S 1.6 (with VASP's single points, to correct its pressure), 6 runs (101 to 102 atoms): 5,761 to 7,866 s each on 4 vCPUs (AMD EPYC).", "r²SCAN+rVV10 relaxation in VASP, 6 runs (101 to 102 atoms): 271 to 660 s each on 16 vCPUs (AMD EPYC, Intel Xeon).", "r²SCAN response to a field in VASP, 4 runs (101 to 102 atoms): 638 to 1,121 s each on 16 vCPUs (AMD EPYC, Intel Xeon).", "r²SCAN response to a field in VASP (again, by damped steps, as the Born charges had missed their sum rule), 3 runs (101 to 102 atoms): 824 to 1,633 s each on 16 vCPUs (AMD EPYC, Intel Xeon).", "r²SCAN+rVV10 force constants in VASP, 4 runs (101 to 102 atoms): 275 to 870 s each on 16 vCPUs (AMD EPYC).", "r²SCAN+rVV10 elastic constants in VASP, 6 runs (101 to 102 atoms): 706 to 1,516 s each on 16 vCPUs (AMD EPYC, Intel Xeon).", "HSE06 levels in VASP, 4 runs (101 to 102 atoms): 134 to 171 s each on 16 vCPUs (AMD EPYC, Intel Xeon).", "r²SCAN optical spectrum in VASP, 4 runs (101 to 102 atoms): 334 to 751 s each on 16 vCPUs (AMD EPYC, Intel Xeon)."]}